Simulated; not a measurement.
{"formula": "Ca3As2P", "space_group": "P-62m", "property": "second-order optical susceptibility", "method": {"name": "r²SCAN perturbation theory to third order, for the electrons at low frequency with the ions held, on the structure from r²SCAN+rVV10", "program": "The DFT code, with our own scripts for the figures over directions", "known_error": "The error of these figures isn't known, since our tests against measurement counted no such run."}, "notes": ["The response has local fields but no excitons, and keeps r²SCAN's own gap, which is about 0.2 eV on its k-mesh, though a mesh can miss the band edges."], "caution": "Some of these results are doubtful; see the notes after them.", "structure": {"cell": {"a": 7.751, "c": 5.824}, "sites": [["Ca", "3f", 0.3063, 0, 0], ["Ca", "3g", 0.6519, 0, 0.5], ["As", "4h", "1/3", "2/3", 0.2181], ["P", "2e", 0, 0, 0.3051]], "relaxed_in": "r²SCAN+rVV10", "starting_structure": "a calculated one, made by putting other elements into a structure from the Materials Project or the Crystallography Open Database and relaxing it with the learned potential PET-OMat"}, "values": {"powder_d_pm_per_V": null, "largest_d_with_pump_and_harmonic_polarised_alike_pm_per_V": null}, "ground_state": {"method": "r²SCAN+rVV10", "program": "dft", "energy_above_hull_meV_per_atom": 0, "magnetic_order": "none"}, "notes_on_the_results": {"notes": ["This run failed a check, so its figures are only in these notes, as calculated, and aren't given as values. In r²SCAN+rVV10 the gap is only 0.13 eV, under our limit of 0.3 eV, below which a response of third order may be far off.", "d = χ⁽²⁾/2 in pm/V, with x along a and z along c: d₁₁ = −4.49, and symmetry gives the rest.", "Kurtz and Perry's root mean square over orientations, as for a powder, is 3.10 pm/V. With the pump and its harmonic polarised alike, d reaches 4.49 pm/V, along a.", "The electrons' refractive index at low frequency is 2.508 for light polarised across c and 3.588 along it. Miller's ratio, the powder's d over the cube of the mean susceptibility of 7.49, is 0.007 pm/V.", "The remaining notes are on the crystal's structure and ground state.", "In r²SCAN+rVV10, a gap as narrow as this crystal's is often half the real one, or less."]}, "run_times": {"this_property": ["r²SCAN DFPT Raman tensors and χ⁽²⁾ with their ground state (12 atoms, 36 k-points, 2,160-point k-mesh for the density and further k-points of its own for the field's response): 16 min on 16 vCPUs (AMD EPYC)."]}}